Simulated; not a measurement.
{"formula": "C9H24CoNP2S", "space_group": "P-1", "property": "Bader charges", "method": {"name": "r²SCAN+rVV10, with Bader's analysis of the density", "program": "our DFT code", "known_error": "In our tests on over 100 crystals, our DFT code's and VASP's mean charges of an element differed by 0.01 e in the median, and by about 0.3 e at most, in perchlorates, where our DFT code's match a calculation with all the electrons."}, "notes": ["Sites are numbered by element in the order of the structure's list, and are given only where an element's atoms differ by 0.05 e or more.", "A Bader charge is not an oxidation state: in a salt it's usually smaller, and in an alloy it also counts how the atoms share the space.", "Our own script averages the atoms' charges, and gives any maximum of the density on a bond between two like atoms of a non-metal or metalloid to those atoms.", "The remaining notes are on the crystal's structure and ground state.", "In a crystal of molecules, the gap in r²SCAN+rVV10 was typically 35 to 45% narrower than by G₀W₀ in our tests."], "values": {"mean_charges_e": {"N": -1.38, "H": 0.02, "Co": 0.75, "C": -0.43, "P": 1.88, "S": 0.16}, "charges_of_unlike_sites_e": {"H1": 0.04, "H2": 0.04, "H3": 0.05, "H4": 0.04, "H5": 0.03, "H6": 0.03, "H7": 0.05, "H8": -0.04, "H9": 0.05, "H10": 0.02, "H11": 0.07, "H12": 0.05, "H13": 0.04, "H14": 0.05, "H15": -0.05, "H16": 0.03, "H17": -0.03, "H18": 0.04, "H19": 0.04, "H20": -0.02, "H21": 0.07, "H22": -0.03, "H23": 0.03, "H24": -0.02, "C1": -0.66, "C2": 0.55, "C3": -0.66, "C4": -0.66, "C5": -0.66, "C6": -0.23, "C7": -0.66, "C8": -0.2, "C9": -0.66}, "mean_basin_volumes_Å3": {"N": 15.7, "H": 6.7, "Co": 9.1, "C": 11.5, "P": 9.4, "S": 26.9}}, "structure": {"cell": {"a": 8.132, "b": 8.436, "c": 11.076, "alpha": 102.88, "beta": 101.53, "gamma": 105.92}, "sites": [["N", "2i", 0.1861, 0.4753, 0.0423], ["H", "2i", 0.0627, 0.9384, 0.8355], ["H", "2i", 0.0719, 0.4878, 0.6133], ["H", "2i", 0.1044, 0.1456, 0.0924], ["H", "2i", 0.0989, 0.8156, 0.945], ["H", "2i", 0.0974, 0.1943, 0.4099], ["H", "2i", 0.1719, 0.7157, 0.6594], ["H", "2i", 0.2029, 0.5981, 0.7726], ["H", "2i", 0.2139, 0.685, 0.4512], ["H", "2i", 0.2428, 0.4107, 0.4854], ["H", "2i", 0.2188, 0.0129, 0.6859], ["H", "2i", 0.2564, 0.2287, 0.6831], ["H", "2i", 0.3055, 0.2672, 0.3766], ["H", "2i", 0.3103, 1.0011, 0.1609], ["H", "2i", 0.326, 0.0886, 0.575], ["H", "2i", 0.3766, 0.8552, 0.433], ["H", "2i", 0.3677, 0.1062, 0.9421], ["H", "2i", 0.3877, 0.3374, 0.2003], ["H", "2i", 0.4083, 0.7568, 0.9801], ["H", "2i", 0.419, 0.0616, 0.3274], ["H", "2i", 0.4327, 0.6786, 0.4671], ["H", "2i", 0.4294, 0.3317, 0.9633], ["H", "2i", 0.4544, 0.4827, 0.8109], ["H", "2i", 0.4559, 0.8861, 0.7807], ["H", "2i", 0.4786, 0.4944, 0.6572], ["Co", "2i", 0.2646, 0.5917, 0.2239], ["C", "2i", 0.0014, 0.8291, 0.8679], ["C", "2i", 0.0964, 0.3905, 0.9389], ["C", "2i", 0.1085, 0.6068, 0.6914], ["C", "2i", 0.1932, 0.3039, 0.3966], ["C", "2i", 0.3116, 0.124, 0.6722], ["C", "2i", 0.3285, 0.7143, 0.4119], ["C", "2i", 0.433, 0.0168, 0.2309], ["C", "2i", 0.4491, 0.4774, 0.2419], ["C", "2i", 0.4729, 0.2197, 0.9429], ["P", "2i", 0.0901, 0.3713, 0.2642], ["P", "2i", 0.4722, 0.8111, 0.2103], ["S", "2i", 0.0415, 0.7273, 0.2027]], "relaxed_in": "r²SCAN+rVV10", "starting_structure": "a measured one from the Crystallography Open Database"}, "ground_state": {"method": "r²SCAN+rVV10", "program": "our DFT code", "energy_above_hull_meV_per_atom": 123, "magnetic_order": "none"}, "notes_on_the_results": {"notes": ["The remaining notes are on the crystal's structure and ground state.", "Its volume ends 5% smaller than in the measured structure from which it began. The calculation leaves out thermal and zero-point expansion."]}, "run_times": {"this_property": ["Our DFT code, r²SCAN+rVV10 single point with Bader charges (76 atoms, 60 k-points): 63 s on 16 vCPUs (Intel Xeon)."]}}